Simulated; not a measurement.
{"property": "adsorption energy", "adsorbate": "RuCp2", "adsorbate_name": "bis(cyclopentadienyl)ruthenium", "adsorbate_formula": "C10H10Ru", "surface": "Pt(111), with a quarter layer of O in fcc hollows (2×2)", "series": ["Adsorption of RuCp2 on metals with adsorbed O, changing the metal, with its usual cover of O"], "definition": "The energy of the slab with one adsorbate, less those of the relaxed clean slab and the free adsorbate, so that a negative one means binding. It has no zero-point, thermal or spin–orbit term.", "method": "Plane-wave PAW DFT, with a dipole correction and Gaussian smearing of 0.2 eV, extrapolated to none. r²SCAN+rVV10 relaxed the slabs at a cutoff of 570 eV with a shifted 2×2 mesh, and their energies are single points with a Γ-centred 3×3 mesh. rev-vdW-DF2 and vdW-DF2 each relaxed the lowest structure and its references again, with no search of its own (so a looser form may be lower in it) and with the slab scaled to its own lattice, at 510 eV (570 for vdW-DF2). The free adsorbate is in a box, at Γ with 0.01 eV of smearing, relaxed from a conformer that the learned potential OrbMol chose. The DFT code's cutoffs are the middle of a smooth edge, and its single points have its search for lower electronic states. The slab's runs have no spin, and that with the adsorbate was tested for a magnetic state.", "slab": "The slab was cut from the bulk crystal, with 4 atomic layers. The lowest 2 are held at the bulk's places. Its cell has 64 Pt and 4 O, and one adsorbate on one side, which is 0.94 per nm².", "search": "The learned potential PET-MAD with D3 and another learned potential proposed poses from 240 starts and 48 further moves. DFT took a few steps in 14 trials, and went on to relax 4. The search was for the whole molecule, and didn't look for its reactions, whose products may lie much lower. A further search with PET-MAD, from 80 more starts, let the molecule's ligands slip on its metal, and DFT's trials include its best whole poses. Starts were put in contact, so a barrier may lie between the gas and a structure here.", "known_errors": "This sort of face wasn't checked against measurements. On others r²SCAN+rVV10 mostly bound small adsorbates too strongly, with mean errors of 23% for atoms, radicals and CO on bare metals, 31% for other molecules there and 41% on bare conducting compounds. Against the RPA on its own structures, on Cu, Ru, Mo and TiN, r²SCAN+rVV10 bound molecules more strongly by 0.42 eV on average (44%, in 38 cases), and atoms and radicals by 0.45 eV (12%, in 17). rev-vdW-DF2 did so by 21% and 13%. In 70 random cases, two searches that were at least as thorough as this one differed by over 0.05 eV in five (by up to 1.2 eV, or about 50%), and in a sixth only one of them found a minimum with the molecule whole. So a lower structure is missed in a few per cent or more. In 25 cases, 1.3 to 2 times the area moved the energy by 0.02 eV on average (1%), and 0.19 at most. On ten metallic faces two more held layers moved CO's and O's energies by 0.06 eV on average (2%), and by 0.13 at most.", "notes": ["A ligand has slipped or loosened, so that 7 of the molecule's 10 Ru–C bonds are still near a normal length."], "doubts": ["Some of these results are doubtful; see the notes after them."], "adsorption_energy_eV": {"r²SCAN+rVV10": -1.67, "rev-vdW-DF2": -1.35, "vdW-DF2": -0.43}, "agreement": "The 3 functionals agree on the sign. They span 1.24 eV, or 74% of r²SCAN+rVV10's value.", "in_r²SCAN+rVV10": {"geometry": {"about": "A bond here is a distance within 0.4 Å of the sum of two covalent radii, or 0.3 Å with H.", "binding": "2 of its C are each bonded to 1 Pt of the surface; its Ru is bonded to 1 O and 1 Pt of the surface; 1 of its C is bonded to 1 O of the surface. Within the adsorbate 2 Ru–C bonds opened. Within the slab 2 Pt–O bonds opened.", "bonds_to_the_surface": {"adsorbate C (which had bonds to 2 C, 1 H and 1 Ru) to surface Pt": {"ang": [2.07], "bond_index_ICOBI": [0.63]}, "adsorbate Ru (which had bonds to 10 C) to surface Pt (which had 1 O among its neighbours)": {"ang": [2.78], "bond_index_ICOBI": [0.3]}, "adsorbate C (which had bonds to 2 C, 1 H and 1 Ru) to surface Pt (which had 1 O among its neighbours)": {"ang": [2.09], "bond_index_ICOBI": [0.58]}, "adsorbate Ru (which had bonds to 10 C) to surface O (which had bonds to 3 Pt)": {"ang": [2.1], "bond_index_ICOBI": [0.4]}, "adsorbate C (which had bonds to 2 C, 1 H and 1 Ru) to surface O (which had bonds to 3 Pt)": {"ang": [1.45], "bond_index_ICOBI": [0.9]}}, "height_of_its_lowest_C_over_the_outermost_O_ang": 0.67, "its_most_changed_bonds_free_and_adsorbed_ang": {"Ru–C": [[2.177, 3.557], [2.177, 3.125], [2.178, 2.72], [2.177, 2.306]], "C–C": [[1.429, 1.531], [1.429, 1.521], [1.429, 1.513], [1.429, 1.47]], "C–H": [[1.079, 1.097], [1.079, 1.093], [1.079, 1.092], [1.079, 1.084]]}, "largest_move_in_the_slab_but_for_H_ang": {"O": 1.93}, "shortest_distance_to_its_periodic_images_ang": 4.07}, "parts_of_the_energy_eV": {"straining_the_slab": 2.68, "straining_the_adsorbate": 6.13, "between_its_periodic_images_without_the_slab": -0.01, "joining_the_two_in_those_shapes": -10.47}, "rVV10's_term_within_the_whole_eV": -1.01, "bader_charges_e": {"net_on_the_adsorbate's_atoms": 1.12, "at_its_closest_bonds_before_and_after": {"surface Pt": [-0.06, 0.06], "surface Pt (which had 1 O among its neighbours)": [0.25, -0.11], "adsorbate Ru (which had bonds to 10 C)": [0.67, 0.86], "adsorbate C (which had bonds to 2 C, 1 H and 1 Ru)": [-0.11, -0.05]}}, "dipole_of_the_free_adsorbate_debye": 0.0, "work_function_clean_and_covered_eV": [5.89, 4.07], "d_band_centre_of_the_clean_site_from_the_fermi_level_eV": {"Pt": -2.42}, "other_relaxed_structures": [{"binding": "1 of its C is bonded to 1 Pt of the surface. Within the adsorbate 1 Ru–H bond formed.", "closest_bonds": ["adsorbate C (which had bonds to 2 C, 1 H and 1 Ru) to surface Pt, 2.06 Å"], "energy_from_the_same_zero_eV": -1.08}, {"binding": "No atom of it is within bonding distance of the surface, and it has no ordinary hydrogen bond.", "energy_from_the_same_zero_eV": -0.87}], "structure": {"about": "In Å, from the slab's nearest atom, with z along the outward normal.", "cell_ang": [[11.102, 0.0, 0.0], [-5.551, 9.615, 0.0], [0.0, 0.0, 29.0]], "adsorbate": ["Ru 1.94 -0.14 0.79", "C 0.76 -2.94 0.08", "C -0.66 -2.43 0.00", "C -0.61 -1.09 0.74", "C 0.49 -1.31 1.77", "C 1.41 -2.24 1.19", "H 0.86 -4.03 0.14", "H -1.37 -3.11 0.51", "H -1.58 -0.75 1.10", "H 0.36 -1.11 2.82", "H 2.22 -2.72 1.74", "C 3.83 1.17 0.99", "C 3.87 0.04 1.85", "C 2.75 0.14 2.72", "C 1.99 1.31 2.36", "C 2.69 1.95 1.28", "H 4.55 1.38 0.22", "H 4.64 -0.73 1.86", "H 2.51 -0.55 3.52", "H 1.10 1.67 2.84", "H 2.40 2.86 0.78"], "nearest_atoms_of_the_slab": ["O 0.00 0.00 0.00", "Pt -1.29 -2.46 -1.97", "Pt 1.47 -2.50 -1.84", "Pt 4.18 2.22 -2.11", "Pt 0.08 -4.91 -2.14", "O 4.22 3.88 -0.91", "Pt 2.78 -0.14 -1.87", "Pt 5.50 -0.08 -2.06", "Pt 0.08 -0.09 -2.04", "Pt 2.77 -4.89 -2.08", "Pt 1.44 2.28 -2.14", "O -4.14 -0.89 -0.88", "Pt -2.77 -4.87 -2.04", "Pt -2.71 -0.06 -2.07", "Pt 6.97 2.29 -2.17", "Pt -4.12 -2.55 -2.02", "O 4.21 -5.71 -0.88"]}}, "as_the_other_functionals_relaxed_it": {"rev-vdW-DF2": {"lattice_longer_by_percent": 0.7, "bond_from_its_C_to_Pt_ang": 2.09}, "vdW-DF2": {"lattice_longer_by_percent": 4.9, "binding": "2 of its C are each bonded to 1 Pt of the surface; its Ru is bonded to 1 O and 1 Pt of the surface; 1 of its C is bonded to 1 O of the surface. Within the adsorbate 3 Ru–C bonds opened. Within the slab 2 Pt–O bonds opened.", "bond_from_its_C_to_Pt_ang": 2.14}}, "orbital_levels_from_the_vacuum_eV": {"about": "An empty level within 1.2 eV of the vacuum is left out.", "r²SCAN+rVV10": {"free_adsorbate": {"highest_filled": -4.82}}}, "notes_on_the_results": {"doubts": ["In r²SCAN+rVV10, the DFT code gave the warning unconfirmed_nonmagnetic_state for the slab with the adsorbate.", "It counts as whole, but has 3 Ru–C bonds stretched by over 18%, and so has gone part of the way to a reaction."]}, "runs_below": "They are those on the slab with its adsorbate, and any that ran out of memory. The references' had like inputs, and are left out with their warnings. The first steps were stopped after six on purpose, which the DFT code can call a failure.", "run_times": ["relaxations with a learned potential, and not DFT (89 atoms): 15 s on one shared H100.", "search for poses with the learned potential PET-MAD-S 1.6.0 and D3, 2 runs (89 atoms): 926 to 1,247 s each on 16 vCPUs (AMD EPYC).", "r²SCAN+rVV10 first steps from several poses in the DFT code, 4 runs (89 atoms): 986 to 1,910 s each on 8 vCPUs (AMD EPYC, Intel Xeon).", "r²SCAN+rVV10 relaxation, 4 runs (89 atoms): 236 to 2,457 s each on 8 vCPUs (AMD EPYC, Intel Xeon).", "r²SCAN+rVV10 single point (89 atoms): 3,733 s on 16 vCPUs (Intel Xeon).", "r²SCAN+rVV10 single point, 2 runs (89 atoms): 457 to 969 s each on 8 vCPUs (AMD EPYC, Intel Xeon).", "rev-vdW-DF2 relaxation (89 atoms): 408 s on 8 vCPUs (AMD EPYC).", "rev-vdW-DF2 single point (89 atoms): 117 s on 8 vCPUs (AMD EPYC).", "vdW-DF2 relaxation (89 atoms): 1,282 s on 8 vCPUs (Intel Xeon).", "vdW-DF2 single point (89 atoms): 156 s on 16 vCPUs (Intel Xeon)."]}